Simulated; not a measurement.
{"formula": "Sr3Au4Sb2", "space_group": "C2/m", "property": "Mössbauer parameters", "of": {"nucleus": "121Sb"}, "method": {"name": "r²SCAN+rVV10", "program": "dft", "known_error": "In our tests its isomer shifts missed 16 measured ones by 0.5 mm/s on average, and its quadrupole couplings missed 83 measured ones of various elements, three of them Sb's, by 10% in the median."}, "notes": ["The parameters are for atoms at rest. Velocities are for the γ ray of 37.13 keV. The coupling is eQVzz, for the ground level's tabulated quadrupole moment Q of −543 mb (Stone, IAEA, INDC(NDS)-0833, 2021).", "The isomer shift is against InSb, from the density at the nucleus by a straight line that is fitted to the measured shifts of 16 sites. In our tests that line put InSb itself at +0.47 mm/s, and not at zero. How well it ranks similar crystals hasn't been tested.", "Spin–orbit coupling is left out, which can move the gradients at and beside Au and Sb. In our tests it moved some heavy elements' by next to nothing, and Bi's in Bi₂Se₃ by over half."], "structure": {"cell": {"a": 11.693, "b": 4.676, "c": 9.249, "beta": 108.3}, "sites": [["Sr", "2a", 0, 0, 0], ["Sr", "4i", 0.337, 0, 0.3307], ["Au", "4i", 0.0552, 0, 0.3901], ["Au", "4i", 0.2776, 0, 0.9434], ["Sb", "4i", 0.3884, 0, 0.7201]], "relaxed_in": "r²SCAN+rVV10", "starting_structure": "a calculated one from the Alexandria database"}, "values": {"sites": {"Sb": {"isomer_shift_mm_per_s": 1.05, "quadrupole_coupling_mm_per_s": 9.03, "Vzz_1e21_V_per_m2": -20.6, "asymmetry": 0.34, "Vzz_axis": "at 89° to its shortest bond (to Au)"}}}, "ground_state": {"method": "r²SCAN+rVV10", "program": "dft", "energy_above_hull_meV_per_atom": 33, "magnetic_order": "none"}, "notes_on_the_results": {"notes": ["By Löwdin's projections, Sb's valence shell holds 1.53 s and 3.92 p electrons, of which the p orbital along the axis of Vzz holds 1.44 electrons, and the two across it 1.24 each on average. These counts move charge from anions to cations, so they compare only between sites with like neighbours, and to about 0.03 electron. In our tests such counts followed large changes of a gradient, but not always those of about 10%. In a few test crystals an s electron was worth about −19 mm/s of shift, and a p electron +1."]}, "run_times": {"this_property": ["r²SCAN+rVV10 single point with electric field gradients, 2 runs (9 atoms): 23 s (768 k-points) and 49 s (1,728 k-points) on 16 vCPUs (AMD EPYC).", "r²SCAN+rVV10 single point (9 atoms, 450 k-points): 23 s on 16 vCPUs (AMD EPYC).", "Together these used 25 vCPU-minutes."]}}